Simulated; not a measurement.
{"formula": "Sc", "space_group": "P6_3/mmc", "property": "the elastic constants, and the bulk, shear and Young's moduli", "method": {"name": "small strains, starting from the crystal as relaxed in PBE+D3", "program": "our DFT code", "run_in": "PBE+D3", "as_run": ["Our DFT code strained the relaxed crystal, in PBE+D3."], "in_general": "The cell is strained slightly along each independent direction, its atoms are relaxed, and the elastic constants are read from the stresses, in the ground state's own method and magnetic order. The moduli are Hill's means for a dense polycrystal at 0 K. They say how a perfect crystal gives at first, and nothing of when it yields or breaks. Our DFT code, VASP or ABINIT gives the forces and stresses, and our own scripts fit the constants to them. Outside our DFT code they also relax the atoms, and they correct VASP's stress for its cutoff."}, "notes": ["Our DFT code strained the relaxed crystal, in PBE+D3."], "structure": {"cell": {"a": 3.269, "c": 5.071}, "sites": [["Sc", "2c", "1/3", "2/3", 0.25]], "relaxed_in": "PBE+D3", "starting_structure": "a measured one from the Crystallography Open Database"}, "values": {"bulk_modulus_in_GPa": 58, "shear_modulus_in_GPa": 35, "Young's_modulus_in_GPa": 88}, "notes_on_the_results": {"notes": ["Elastic constants in GPa (atoms relaxed under strains of about 2%, x along a and y in the plane of a and b): C₁₁ = 108, C₁₂ = 39.4, C₁₃ = 29.1, C₃₃ = 108, C₄₄ = 32.8.", "A polycrystal, by Hill's mean: bulk modulus 57.8 GPa, shear modulus 35.1 GPa, Young's modulus 87.5 GPa, Poisson's ratio 0.25."]}, "run_times": {"this_calculation": ["Our DFT code, PBE+D3 relaxation in a fixed cell for the elastic constants, 2 runs (2 atoms, 10,000 k-points, 1 step): 3 s each on 4 vCPUs (AMD EPYC).", "Our DFT code, PBE+D3 relaxation in a fixed cell for the elastic constants, 2 runs (2 atoms, 10,000 k-points, 3 steps): 17 to 19 s each on 16 vCPUs.", "Together these used 10 vCPU-minutes."]}}